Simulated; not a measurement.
{"formula": "Ca5InGa4", "space_group": "P4/mmm", "property": "orbital make-up of the electronic states", "method": {"name": "r²SCAN, with Löwdin's projections of the states", "program": "our DFT code", "known_error": "In our tests on 61 crystals, our DFT code and VASP agreed within 0.05 eV on a centre and 1 point on a share nine times in ten, but another choice of orbitals often changes a share by 10 to 60% of itself, and typically moves a centre by 0.1 eV, or by 0.3 for an early metal's d and 0.7 for a metal's p."}, "notes": ["Our DFT code projects the states on free atoms' orbitals, made orthogonal by Löwdin's method, and our own script averages over energy, so counts and shares are approximate.", "A shell's centre is the mean energy of the middle 80% of its filled states, over all its element's atoms, and its marks are the means around their 10% and 90% points. Its count includes its share of the bonds, so a formally empty shell has one too.", "Energies are from the Fermi level, and states are counted down to −17 eV. A shell may have gaps between its marks, so its centre is a mean and needn't be a level. Weight in a distant band can pull a mark far out, and the centre too.", "Densities of states are of both spins, and are converged to about 5%, except beside narrow peaks and in dips. Those at the Fermi level are averaged over about 0.1 eV, so beside a steep edge they take in its tail.", "The rest of the states lies in shells that aren't named, such as most elements' outer s, or in no orbital, as between the atoms. Most metals' empty p shells aren't projected on, so their neighbours' counts and shares take in part of that weight.", "The empty d shell of Ca is projected on for the shares, and not for the counts.", "The d shell of Ca is wide enough to take in part of the neighbours' states, so its weight at the Fermi level can be too high.", "These states are calculated without spin–orbit coupling, which would split In 5p."], "structure": {"cell": {"a": 3.676, "c": 18.559}, "sites": [["Ca", "1a", 0, 0, 0], ["Ca", "2g", 0, 0, 0.1954], ["Ca", "2g", 0, 0, 0.3893], ["In", "1d", 0.5, 0.5, 0.5], ["Ga", "2h", 0.5, 0.5, 0.0986], ["Ga", "2h", 0.5, 0.5, 0.2919]], "relaxed_in": "r²SCAN", "starting_structure": "a calculated one from the Alexandria database"}, "values": {"filled_shells": {"In 5s": {"electrons_per_atom": 1.5, "centre_eV": -5.25, "lower_mark_eV": -6.7, "upper_mark_eV": -2.4}, "In 5p": {"electrons_per_atom": 2.7, "centre_eV": -1.59, "lower_mark_eV": -4.6, "upper_mark_eV": -0.4}, "Ga 4s": {"electrons_per_atom": 1.6, "centre_eV": -5.87, "lower_mark_eV": -7.1, "upper_mark_eV": -3.1}, "Ga 4p": {"electrons_per_atom": 2.7, "centre_eV": -1.47, "lower_mark_eV": -4.1, "upper_mark_eV": -0.4}}, "states_at_the_fermi_level_per_eV_per_atom": 0.43, "mean_states_per_eV_per_atom_in_ranges_from_the_fermi_level": {"−1.5 to 0 eV": 0.61, "−0.3 to 0 eV": 0.46, "0 to 0.3 eV": 0.42, "0 to 1.5 eV": 0.44}, "shares_at_the_fermi_level_percent": {"Ga 4p": 45, "Ca 3d": 35, "In 5p": 12, "Ga 4s": 4, "In 5s": 1, "the rest": 4}, "states_at_the_fermi_level_per_eV_per_atom_of_its_element": {"Ca 3d": 0.3, "In 5s": 0.046, "In 5p": 0.5, "Ga 4s": 0.04, "Ga 4p": 0.49}}, "ground_state": {"method": "r²SCAN", "program": "our DFT code", "energy_above_hull_meV_per_atom": 48, "magnetic_order": "none"}, "notes_on_the_results": {"notes": ["Within 1.5 eV of the Fermi level the density of states, per eV and atom and averaged over about 0.1 eV, is highest (1.04) at the lower end of that range. Within 1.5 eV of the Fermi level it is lowest (0.40) at +0.35 eV."]}, "run_times": {"this_property": ["Our DFT code, r²SCAN single point with density of states, 2 runs (10 atoms, 300 k-points, 1,296-point k-mesh for the density of states): 19 to 20 s each on 16 vCPUs (AMD EPYC).", "Of these, the runs added for the analysis of the shells (methods run: r²SCAN) used 5.3 vCPU-minutes.", "Of these, the runs added for the analysis of the Fermi level (methods run: r²SCAN) used 5.1 vCPU-minutes.", "A calculation may also rest on runs that weren't added for it."]}}